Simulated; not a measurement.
{"formula": "SiS2", "space_group": "Ibam", "property": "Seebeck coefficient against doping and temperature", "of": {"carriers": "holes"}, "method": {"name": "Boltzmann equation at a constant relaxation time, on r²SCAN's bands with spin–orbit coupling and without rVV10", "program": "The DFT code and BoltzTraP2 26.3.1", "known_error": "In our only tests with gaps over 1 eV in r²SCAN, on three oxides and TiCoSb, whose gaps reach 2.2 eV, it fell short of all 14 measured coefficients, typically by a third."}, "notes": ["BoltzTraP2 interpolated the bands from 210 k-points that symmetry leaves distinct, and misses further points near the edges by about 1 meV.", "Each mass is that of one parabolic band with as many holes and the same conductivity or Seebeck coefficient.", "The values without an axis are for grains of all orientations side by side.", "While one sign of carrier conducts, the coefficient depends on how the relaxation time changes with energy, and not on its length. The second set of values has scattering in proportion to the density of states, which in doped crystals missed measurements by more, nearly always falling short, and sometimes had the wrong sign.", "The highest power factor is sought among the dopings of 10¹⁷ to 10²¹ per cm³ that give the coefficient the carriers' own sign, and leave the Fermi level within 0.5 eV of the gap.", "Doping only moves the Fermi level in the static crystal's bands, which is crude at 10²¹ per cm³. Phonon drag and polarons are left out, and whether the crystal can be so doped or so heated isn't calculated.", "The remaining notes are on the crystal's structure and ground state.", "The crystal lies 7 meV per atom above another structure of this formula, one from the Materials Project in space group P2_1/c, whose strongest bonds, judged by their lengths, form layers.", "A real form can lie above another if it is made at high pressure or temperature. DFT can also misrank two forms, as r²SCAN puts rutile above anatase, and hcp Co above bcc.", "The gap in r²SCAN+rVV10 is typically 20 to 30% too narrow, by our tests."], "structure": {"cell": {"a": 5.538, "b": 9.543, "c": 5.524}, "sites": [["Si", "4a", 0, 0, 0.25], ["S", "8j", 0.2109, 0.1184, 0]], "relaxed_in": "r²SCAN+rVV10", "starting_structure": "a measured one from the Crystallography Open Database"}, "values": {"net_doping_per_cm3": [1e+18, 1e+19, 1e+20, 1e+21], "seebeck_coefficient_microvolt_per_K": {"300 K": [640, 443, 249, 78], "600 K": [716, 517, 320, 130], "900 K": [754, 555, 357, 162]}, "seebeck_coefficient_with_scattering_by_density_of_states_microvolt_per_K": {"300 K": [591, 394, 209, 71], "600 K": [689, 491, 296, 116], "900 K": [733, 535, 337, 147]}, "seebeck_coefficient_by_axis_microvolt_per_K": {"a": {"300 K": [640, 442, 248, 77], "600 K": [712, 514, 316, 124], "900 K": [746, 547, 349, 152]}, "b": {"300 K": [587, 389, 194, 50], "600 K": [672, 474, 279, 117], "900 K": [734, 537, 341, 167]}, "c": {"300 K": [648, 451, 256, 82], "600 K": [722, 524, 327, 136], "900 K": [761, 562, 364, 169]}}, "conductivity_over_relaxation_time_1e18_per_ohm_m_s": {"300 K": [0.015, 0.15, 1.5, 14], "600 K": [0.014, 0.14, 1.4, 13], "900 K": [0.013, 0.13, 1.3, 13]}, "conductivity_over_relaxation_time_by_axis_1e18_per_ohm_m_s": {"a": {"300 K": [0.019, 0.19, 1.9, 17], "600 K": [0.018, 0.18, 1.8, 16], "900 K": [0.016, 0.16, 1.6, 15]}, "b": {"300 K": [0.0034, 0.034, 0.3, 1.4], "600 K": [0.0021, 0.021, 0.2, 1.4], "900 K": [0.0017, 0.017, 0.16, 1.4]}, "c": {"300 K": [0.023, 0.23, 2.3, 23], "600 K": [0.023, 0.23, 2.3, 23], "900 K": [0.022, 0.22, 2.2, 22]}}, "fermi_level_below_the_valence_band_top_eV": {"300 K": [-0.13, -0.07, 0.0, 0.11], "600 K": [-0.31, -0.19, -0.07, 0.09], "900 K": [-0.51, -0.33, -0.15, 0.07]}, "conductivity_mass_in_electron_masses": {"300 K": [1.8, 1.8, 1.9, 2.0], "600 K": [2.0, 2.0, 2.0, 2.1], "900 K": [2.1, 2.1, 2.1, 2.2]}, "seebeck_mass_in_electron_masses": {"300 K": [3.1, 3.1, 3.1, 2.7], "600 K": [2.8, 2.8, 2.8, 2.5], "900 K": [2.5, 2.5, 2.5, 2.3]}, "highest_power_factor_over_relaxation_time_1e10_W_per_m_K2_s": {"300 K": 12, "600 K": 24, "900 K": 34}, "doping_at_that_power_factor_per_cm3": {"300 K": 3e+20, "600 K": 6e+20, "900 K": 9e+20}, "seebeck_coefficient_at_that_power_factor_microvolt_per_K": {"300 K": 153, "600 K": 166, "900 K": 172}, "gap_of_these_bands_eV": 3.13}, "ground_state": {"method": "r²SCAN+rVV10", "program": "dft", "energy_above_hull_meV_per_atom": 7, "magnetic_order": "none"}, "notes_on_the_results": {"notes": ["The bands have a gap of 3.13 eV, against a gap of 3.13 eV without spin–orbit coupling.", "Within 0.3 eV of their top, the valence bands have maxima at a point near k = (0.55, 0, 0) (2 valleys). Here k is in the reciprocal axes of the conventional cell. Valleys with a barrier of under 15 meV between them count as one."]}, "run_times": {"this_property": ["r²SCAN single point, 2 runs (6 atoms): 3 s (72 k-points) and 6 s (245 k-points) on 4 vCPUs (AMD EPYC).", "r²SCAN single point with band energies, 2 runs (6 atoms, 72 k-points): 5 s (bands at 18 k-points) and 7 s (bands at 97 k-points) on 4 vCPUs.", "r²SCAN+SOC single point with band energies, 3 runs (6 atoms, 72 k-points): from 7 s (bands at 48 k-points) to 19 s (bands at 153 k-points) on 16 vCPUs (AMD EPYC), summing to 35 s.", "BoltzTraP2, band interpolation and Boltzmann transport (6 atoms, 6 bands, 210 irreducible k-points): 5 s on 4 vCPUs (AMD EPYC).", "BoltzTraP2, band interpolation and search for valleys (6 atoms, 6 bands, 210 irreducible k-points): 2 s on 4 vCPUs (AMD EPYC).", "Together these used 11 vCPU-minutes."]}}